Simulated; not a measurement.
{"formula": "NH4(H3PO4)(H2PO4)", "space_group": "P2_1/c", "property": "effective masses", "method": {"name": "r²SCAN+rVV10 without spin–orbit coupling or phonons, as the bare bands' conductivity masses, averaged over each edge's carriers at 300 K", "program": "The DFT code and BoltzTraP2 26.3.1"}, "notes": ["A carrier's mass is the harmonic mean over directions.", "The distance to the next band is the least at one k-point, among the states within 0.1 eV of the edge.", "A density-of-states mass gives the effective density of states at 300 K, and can lie under the conductivity mass where a band isn't parabolic.", "Values are capped at 50 mₑ. A heavier mass is only rough, and the interpolation's noise can make it far too light.", "Coordinates of k are in the reciprocal axes of the conventional cell.", "The remaining notes are on the crystal's structure and ground state.", "In a crystal of molecules, the gap in r²SCAN+rVV10 was typically 35 to 45% narrower than by G₀W₀ in our tests."], "caution": "Some of these results are doubtful; see the notes after them.", "structure": {"cell": {"a": 10.004, "b": 7.602, "c": 9.542, "beta": 102.96}, "sites": [["N", "4e", 0.235, 0.2469, 0.003], ["H", "4e", 0.0742, 0.5069, 0.6825], ["H", "4e", 0.102, 0.7095, 0.0204], ["H", "4e", 0.1833, 0.2269, 0.0835], ["H", "4e", 0.2003, 0.1411, 0.4478], ["H", "4e", 0.2155, 0.1397, 0.9341], ["H", "4e", 0.2653, 0.5472, 0.2323], ["H", "4e", 0.3377, 0.239, 0.5469], ["H", "4e", 0.4193, 0.6864, 0.4854], ["H", "4e", 0.4269, 0.5244, 0.8337], ["P", "4e", 0.0753, 0.6985, 0.3005], ["P", "4e", 0.4446, 0.6933, 0.1948], ["O", "4e", 0.0722, 0.1273, 0.1961], ["O", "4e", 0.0733, 0.7012, 0.6629], ["O", "4e", 0.1093, 0.6614, 0.9243], ["O", "4e", 0.1739, 0.5443, 0.3225], ["O", "4e", 0.3353, 0.547, 0.1638], ["O", "4e", 0.4116, 0.6523, 0.5844], ["O", "4e", 0.4203, 0.1083, 0.3299], ["O", "4e", 0.4576, 0.7275, 0.8422]], "relaxed_in": "r²SCAN+rVV10", "starting_structure": "a measured one from the Crystallography Open Database"}, "values": {"electron_mass_mₑ": 0.52, "electron_masses_by_direction_mₑ": {"at 4° from [101]": 0.54, "across that direction": 0.51}, "electron_density_of_states_mass_mₑ": 0.52, "effective_density_of_conduction_states_at_300_K_per_cm3": 9.3e+18, "conduction_bottom_at": "Γ", "distance_to_the_next_conduction_band_eV": 1.46, "hole_mass_mₑ": 44, "hole_masses_by_direction_mₑ": {"along b": 20, "at 4° from c": "over 50", "at 4° from the normal to the bc plane": "over 50"}, "hole_density_of_states_mass_mₑ": 23, "effective_density_of_valence_states_at_300_K_per_cm3": 2.8e+21, "valence_top_at": "near k = (0.03, 0.33, −0.2)", "distance_to_the_next_valence_band_eV": 0.0}, "ground_state": {"method": "r²SCAN+rVV10", "program": "dft", "energy_above_hull_meV_per_atom": 0, "magnetic_order": "none"}, "notes_on_the_results": {"notes": ["Holes, whose edge lies at a point near k = (0.03, 0.33, −0.2): 19.9 mₑ along b, 69 at 4° from c and 250 at 4° from the normal to the bc plane, with a harmonic mean of 43.7. Their density-of-states mass, with all bands and valleys, is 22.9 mₑ. At the edge's own wavevector, the next band lies 0.01 eV lower. Among the states within 0.1 eV of the edge, that vertical distance falls to zero."], "on_the_method": {"known_error": "We have no test on crystals of molecules or on bands as narrow as its holes', whose masses depend strongly on the functional, and whose real carriers often hop as small polarons."}}, "run_times": {"this_property": ["r²SCAN+rVV10 single point with band energies, 6 runs (80 atoms, 18 k-points): from 16 s (bands at 1 k-point) to 75 s (bands at 320 k-points) on 16 vCPUs, summing to 5.2 min.", "BoltzTraP2, band interpolation and Boltzmann transport (80 atoms, 13 bands, 263 irreducible k-points): 4 s on 4 vCPUs (AMD EPYC).", "Together these used 83 vCPU-minutes."]}}